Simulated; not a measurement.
{"formula": "CsPb(CO3)F", "space_group": "P-6m2", "property": "effective masses", "method": {"name": "r²SCAN without spin–orbit coupling or phonons, as the bare bands' conductivity masses, averaged over each edge's carriers at 300 K", "program": "The DFT code and BoltzTraP2 26.3.1", "known_error": "Without spin–orbit coupling, masses in compounds of Tl, Pb, Bi, Po or At can be far off, and in our tests on two lead chalcogenides were about four times the measured ones or more."}, "notes": ["A carrier's mass is the harmonic mean over directions.", "The distance to the next band is the least at one k-point, among the states within 0.1 eV of the edge.", "Spin–orbit coupling on its heavy atoms can change the masses markedly.", "The remaining notes are on the crystal's structure and ground state.", "The gap in r²SCAN is typically 20 to 30% too narrow, by our tests.", "With spin–orbit coupling a gap in r²SCAN is usually too narrow, so it needn't be nearer the real one than the gap without."], "caution": "Some of these results are doubtful; see the notes after them.", "structure": {"cell": {"a": 5.414, "c": 4.985}, "sites": [["Cs", "1a", 0, 0, 0], ["Pb", "1d", "1/3", "2/3", 0.5], ["C", "1f", "2/3", "1/3", 0.5], ["O", "3k", 0.8041, 0.1959, 0.5], ["F", "1c", "1/3", "2/3", 0]], "relaxed_in": "r²SCAN", "starting_structure": "a measured one from the Crystallography Open Database"}, "values": {"electron_mass_mₑ": 0.65, "electron_masses_by_direction_mₑ": {"in the ab plane": 1.5, "along c": 0.3}, "electron_density_of_states_mass_mₑ": 0.84, "effective_density_of_conduction_states_at_300_K_per_cm3": 1.9e+19, "conduction_bottom_at": "A", "distance_to_the_next_conduction_band_eV": 1.76, "hole_mass_mₑ": 0.85, "hole_masses_by_direction_mₑ": {"in the ab plane": 1.1, "along c": 0.57}, "hole_density_of_states_mass_mₑ": 1.5, "effective_density_of_valence_states_at_300_K_per_cm3": 4.4e+19, "valence_top_at": "H", "distance_to_the_next_valence_band_eV": 0.7}, "ground_state": {"method": "r²SCAN", "program": "dft", "energy_above_hull_meV_per_atom": 0, "magnetic_order": "none"}, "notes_on_the_results": {"notes": ["With spin–orbit coupling the conduction bottom is at H, so the electrons' masses may differ from these."]}, "run_times": {"this_property": ["r²SCAN single point with band energies, 3 runs (7 atoms, 5×5×5 k-mesh): from 6 s (bands at 50 k-points) to 13 s (bands at 137 k-points) on 4 vCPUs (AMD EPYC), summing to 31 s.", "r²SCAN single point with band energies, 2 runs (7 atoms, 5×5×5 k-mesh, bands at 320 k-points): 7 to 8 s each on 16 vCPUs (AMD EPYC).", "BoltzTraP2, band interpolation and Boltzmann transport (7 atoms, 2 bands, 389 irreducible k-points): 5 s on 4 vCPUs (Intel Xeon).", "Together these used 6.4 vCPU-minutes."]}}